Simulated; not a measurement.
{"formula": "LaCuAs", "space_group": "P6_3/mmc", "property": "relaxed structure and formation energy", "method": {"name": "r²SCAN", "program": "dft", "known_error": "On compounds other than oxides and halides in our tests, it missed measured formation enthalpies by 0.06 eV per atom and volumes by 1.6% on average. Its competing phases and elements may have used any of our builds. Put on one zero, their energies agreed within 0.13 meV per atom in nine of ten, but about one magnetic run in fifty ended in another state."}, "notes": ["A learned potential took the relaxation's first steps, and DFT finished it. No distortion of lower symmetry was looked for, except any that an order of spins or orbitals brings, so the crystal may be unstable against one.", "The hull is built from a list of measured and predicted phases of these elements, in the same method. Most of those were relaxed by a learned potential and then loosely by DFT, which in a few left the potential's cell as it was.", "In our tests the cohesive energies of 22 transition metals missed by 0.4 eV per atom on average, and a compound carries its elements' errors in proportion.", "The states at the Fermi level are averaged over about 0.1 eV.", "The formation energy is relative to double hcp La, fcc Cu and black As (not its usual form).", "Our list of phases has no other structure of this formula, so none was compared."], "structure": {"cell": {"a": 4.15, "c": 8.643}, "sites": [["La", "2a", 0, 0, 0], ["Cu", "2c", "1/3", "2/3", 0.25], ["As", "2d", "1/3", "2/3", 0.75]], "relaxed_in": "r²SCAN", "before_relaxation": {"source": "a calculated one from the Alexandria database", "space_group": "P6_3/mmc", "cell": {"a": 4.181, "c": 8.58}, "sites": [["La", "2a", 0, 0, 0], ["Cu", "2c", "1/3", "2/3", 0.25], ["As", "2d", "1/3", "2/3", 0.75]]}}, "values": {"formation_energy_eV_per_atom": -1.064, "energy_above_hull_meV_per_atom": 162, "cohesive_energy_eV_per_atom": 4.63, "band_gap_eV": 0.0, "states_at_fermi_level_per_eV_per_atom": 0.77, "unenhanced_sommerfeld_coefficient_mJ_per_K2_per_mol_of_atoms": 1.81, "density_g_per_cm3": 7.15, "volume_Å3_per_atom": 21.48, "magnetic_order": "none", "dimensions_of_bonding": 3, "is_polar": false, "nearest_neighbours_Å": {"Cu–As": 2.4, "La–Cu": 3.23}, "neighbours": {"La": "6 Cu at 3.23 Å and 6 As at 3.23 Å [LaAs₆ octahedron, angles 80 to 100°]", "Cu": "3 As at 2.40 Å and 6 La at 3.23 Å [CuAs₃ trigonal plane]", "As": "3 Cu at 2.40 Å and 6 La at 3.23 Å [AsCu₃La₆ tricapped trigonal prism]"}, "lowest_mixture_of_other_formulas": [{"formula": "LaAs", "space_group": "Fm-3m", "share_of_atoms": 0.667, "formation_energy_eV_per_atom": -1.838, "structure_is_from": "the Materials Project"}, {"formula": "Cu", "share_of_atoms": 0.333}], "energy_above_that_mixture_meV_per_atom": 162}, "notes_on_the_results": {"notes": ["Through its 6 As, La shares faces with 2 La, edges with 6 La and 6 Cu, and corners with 12 La (La–As–La 136°) and 6 Cu. Through its 3 As, Cu shares edges with 6 La, and corners with 6 La and 6 Cu (Cu–As–Cu 120°).", "Weak moments appear on a coarse mesh of k-points, but not on the finest."]}, "run_times": {"relaxation_and_ground_state": ["The learned potential PET-MAD, first guess at the structure, which DFT may not use (6 atoms): 23 s on 4 vCPUs (AMD EPYC).", "r²SCAN single point, 11 runs: from 6 s (6 atoms, 324 k-points, light settings) to 49 s (12 atoms, 162 k-points, spin-polarised, light settings) on 4 vCPUs (Intel Xeon), summing to 4.0 min.", "r²SCAN single point, 2 runs (12 atoms, 200 k-points, spin-polarised, light settings): 22 to 23 s each on 16 vCPUs (Intel Xeon).", "r²SCAN relaxation (6 atoms, 405 k-points, spin-polarised, 5 steps): 12 s on 16 vCPUs (Intel Xeon).", "r²SCAN single point with band energies (6 atoms, 500 k-points, bands at 158 k-points): 28 s on 4 vCPUs (Intel Xeon).", "Together these used 35 vCPU-minutes."]}}